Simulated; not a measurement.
{"formula": "Tl3RuBr2F6", "space_group": "C2/m", "property": "magnetic ground state among collinear orders", "method": {"name": "r²SCAN", "program": "dft", "known_error": "On oxides and halides that come out as metals without a U in our tests, it told rightly whether a magnet has a net moment or is an antiferromagnet in 25 of 44, and gave moments to 32 of 38 that have no magnetic order. Its competing phases and elements may have used any of our builds. Put on one zero, their energies agreed within 0.13 meV per atom in nine of ten, but about one magnetic run in fifty ended in another state."}, "notes": ["The moments are spins alone, and a site's is that within a sphere whose radius is about 0.4 of its atom's shortest bond. That holds only a third to three quarters of a 4d or 5d ion's spin.", "A label such as F1 counts that element's sites, in the structure's order.", "The values with spin–orbit coupling rest on a further run, with no atom moved and the spins started along c. All the others leave it out.", "Without a U, r²SCAN can turn an insulating oxide or halide with moments into a metal.", "The magnetic orders were compared without spin–orbit coupling, which is strong on Ru, and can change which is lowest.", "r²SCAN can give a metal moments that are too large, or that the real one lacks, and can choose the wrong order."], "caution": "Some of these results are doubtful; see the notes after them.", "structure": {"cell": {"a": 15.51, "b": 7.634, "c": 5.028, "beta": 91.71}, "sites": [["Tl", "2a", 0, 0, 0], ["Tl", "4f", 0.25, 0.25, 0.5], ["Ru", "2d", 0, 0.5, 0.5], ["Br", "4i", 0.2033, 0, 0.0011], ["F", "4i", 0.3912, 0, 0.6569], ["F", "8j", 0.0409, 0.3228, 0.73]], "relaxed_in": "r²SCAN", "starting_structure": "a calculated one from the Alexandria database"}, "values": {"magnetic_order": "antiferromagnetic", "kind_of_order_is_decided_in_this_method": false, "net_moment_μB_per_formula_unit": 0.0, "site_moments_μB": {"Ru": [1.57, -1.57], "F1": [0.1, -0.1], "F2": [0.11, -0.11]}, "with_spin_orbit": {"sizes_of_spin_moments_μB": {"Ru": 1.56}}, "without_it_on_the_same_k_points": {"sizes_of_spin_moments_μB": {"Ru": 1.57}}, "list_of_orders": [{"order": "the ground state's order (spins opposed in all of the Ru–Ru pairs at 5.03 Å, all at 7.64 Å and half at 8.66 Å)", "energy_meV_per_magnetic_atom": -3.4}, {"order": "spins opposed in none of the Ru–Ru pairs at 5.03 Å, none at 7.64 Å and all at 8.66 Å", "energy_meV_per_magnetic_atom": -2.1}, {"order": "spins opposed in all of the Ru–Ru pairs at 5.03 Å, none at 7.64 Å and all at 8.66 Å", "energy_meV_per_magnetic_atom": -2.1}, {"order": "spins opposed in none of the Ru–Ru pairs at 5.03 Å, all at 7.64 Å and half at 8.66 Å", "energy_meV_per_magnetic_atom": -1.3}, {"order": "parallel spins", "energy_meV_per_magnetic_atom": 0}]}, "ground_state": {"method": "r²SCAN", "program": "dft", "energy_above_hull_meV_per_atom": 77}, "notes_on_the_results": {"notes": ["By their coarse meshes of k-points, the list's energies can be several meV off.", "The magnetic order is undecided, since the lowest states are too close to rank with confidence. One of them has a net moment of 2.9 μB per formula unit, and the values are for another. Spins are opposed in all of the Ru–Ru pairs at 5.03 Å. The spins form alternating (1 1 −1) layers, 4.1 Å apart.", "This is the lowest state found from seven collinear starts. The list's distances and energies, per Ru, are from rougher runs with fewer k-points, on the structure relaxed from parallel spins. With the two compared states relaxed and with the full k-points, this state lies 3.6 meV per Ru below parallel spins. The list leaves out further states, from −0.5 up."]}}